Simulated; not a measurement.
{"formula": "Y2PtAl8", "space_group": "P4/mmm", "property": "orbital make-up of the electronic states", "method": {"name": "r²SCAN, with Löwdin's projections of the states", "program": "our DFT code", "known_error": "In our tests on 61 crystals, our DFT code and VASP agreed within 0.05 eV on a centre and 1 point on a share nine times in ten, but another choice of orbitals often changes a share by 10 to 60% of itself, and typically moves a centre by 0.1 eV, or by 0.3 for an early metal's d and 0.7 for a metal's p."}, "notes": ["Our DFT code projects the states on free atoms' orbitals, made orthogonal by Löwdin's method, and our own script averages over energy, so counts and shares are approximate.", "A shell's centre is the mean energy of the middle 80% of its filled states, over all its element's atoms, and its marks are the means around their 10% and 90% points. Its count includes its share of the bonds, so a formally empty shell has one too.", "Energies are from the Fermi level, and states are counted down to −12 eV, or −17 for Y 4d and Al 3p. A shell may have gaps between its marks, so its centre is a mean and needn't be a level. Weight in a distant band can pull a mark far out, and the centre too.", "Densities of states are of both spins, and are converged to about 5%, except beside narrow peaks and in dips. Those at the Fermi level are averaged over about 0.1 eV, so beside a steep edge they take in its tail.", "The rest of the states lies in shells that aren't named, such as most elements' outer s, or in no orbital, as between the atoms. Most metals' empty p shells aren't projected on, so their neighbours' counts and shares take in part of that weight.", "The d shell of Y is wide enough to take in part of the neighbours' states, so its weight in the filled states and at the Fermi level can be too high.", "These states are calculated without spin–orbit coupling, which would split Pt 5d."], "values": {"filled_shells": {"Y 4d": {"electrons_per_atom": 2.7, "centre_eV": -2.64, "lower_mark_eV": -6.0, "upper_mark_eV": -0.6}, "Pt 5d": {"electrons_per_atom": 9.0, "centre_eV": -5.17, "lower_mark_eV": -6.6, "upper_mark_eV": -3.2}, "Al 3p": {"electrons_per_atom": 2.1, "centre_eV": -3.58, "lower_mark_eV": -7.5, "upper_mark_eV": -1.0}}, "states_at_the_fermi_level_per_eV_per_atom": 0.27, "mean_states_per_eV_per_atom_in_ranges_from_the_fermi_level": {"−1.5 to 0 eV": 0.29, "−0.3 to 0 eV": 0.27, "0 to 0.3 eV": 0.29, "0 to 1.5 eV": 0.37}, "shares_at_the_fermi_level_percent": {"Al 3p": 51, "Y 4d": 29, "Pt 5d": 4, "the rest": 15}, "states_at_the_fermi_level_per_eV_per_atom_of_its_element": {"Y 4d": 0.44, "Pt 5d": 0.13, "Al 3p": 0.19}}, "structure": {"cell": {"a": 4.284, "c": 11.135}, "sites": [["Y", "2g", 0, 0, 0.3113], ["Pt", "1a", 0, 0, 0], ["Al", "2e", 0, 0.5, 0.5], ["Al", "2h", 0.5, 0.5, 0.3033], ["Al", "4i", 0, 0.5, 0.1243]], "relaxed_in": "r²SCAN", "starting_structure": "a calculated one from the Alexandria database"}, "ground_state": {"method": "r²SCAN", "program": "our DFT code", "energy_above_hull_meV_per_atom": 42, "magnetic_order": "none"}, "notes_on_the_results": {"notes": ["Within 1.5 eV of the Fermi level the density of states, per eV and atom and averaged over about 0.1 eV, is highest (0.53) at +1.10 eV. Within 1.5 eV of the Fermi level it is lowest (0.25) at −0.60 eV."]}, "run_times": {"this_property": ["Our DFT code, r²SCAN single point with density of states (11 atoms, 256 k-points, 1,350-point k-mesh for the density of states): 9 s on 16 vCPUs (AMD EPYC)."]}}